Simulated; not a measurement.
{"material": "amorphous Ca₀.₈Sc₀.₂O₁.₁ on GaN", "family": "amorphous insulators on GaN and silicon carbide", "design": {"channel": "GaN", "host": "Ca", "guest": "Sc", "share": 0.2, "nitrogen": 0}, "what": "one periodic stack of amorphous Ca₀.₈Sc₀.₂O₁.₁ and GaN(0001), with two interfaces", "formula": "Ca48Ga120Sc12H18N120O75", "method": "Quenched from the melt with the learned potential PET-MAD, and partly relaxed in r²SCAN with the channel's inner planes held. The barriers use this stack's line-up, HSE06 edges for the channel, and dielectric-dependent PBE0 edges for the vibrating glass. The channel is two mirrored halves, whose backs are capped with hydrogen and face each other across a gap.", "check_against_measurements": {"summary": "Barriers for holes were compared with 18 photoemission values from three groups, mostly of simple oxides on GaN. A change of insulator within one group's values was 0.63 eV off, against 1.03 eV for predicting no change, but among the metal oxides alone it was hardly better than predicting no change. Barriers for electrons failed the same check (1.6 eV off, no better than no change), and oxynitrides, the interface's own dipole and the other properties are unchecked.", "properties": {"barrier for holes": {"bar": "missed, with an error in a change of 0.63 eV, where 0.5 was allowed and predicting no change gives 1.03", "least_change_taken_as_resolved": "0.65 eV"}}, "failed": {"barrier for electrons": "an error in a change of 1.63 eV, against a bar of 0.50 and 1.60 for predicting no change"}}, "known_limit": "Against 12 measured cases on GaN and SiC, ten of this method's conduction edges were within about 0.8 eV, as often high as low. MgO's was about 3 eV too low, and that of an oxide of Al and Ti 1.5 eV too high. So a change in the barrier for electrons between insulators was no better than predicting none.", "caveats": ["By our own rule, a cell is partly crystallised if its cations' strongest Bragg peak is over half a perfect crystal's. Glassy ones have 0.15 to 0.4 of it, and some lie between.", "The hybrid's gaps of these glasses can miss those of real films by about 2 eV either way. Silica's is 9.9 eV against a measured 8.9 (Afanas'ev and Stesmans, 2000), and MgO's barriers on GaN are 2.3 eV for holes and 0.1 for electrons, against a measured 1.2 and 2.8 (Supardan and colleagues, 2019)."], "quench_ps": 13.8, "partly_crystallised": false, "strongest_bragg_peak_of_the_cations": 0.201, "barriers_ev": {"electrons": 1.589, "holes": 0.354}, "r2scan_gap_at_one_k_point_ev": 1.441, "largest_force_left_ev_angstrom": 0.146, "structure_from_learned_potential": {"lattice_angstrom": [[9.567, 5.524, 0.0], [-9.567, 5.524, 0.0], [0.0, 0.0, 54.787]], "sites_fractional": [["Ga", 0.0041, 0.5022, 0.504], ["Ga", 0.1737, 0.838, 0.5166], ["Ga", 0.0045, 0.0005, 0.5141], ["Ga", 0.1717, 0.3345, 0.5122], ["Ga", 0.337, 0.6625, 0.5144], ["Ga", 0.3355, 0.165, 0.5124], ["Ga", 0.5079, 0.4993, 0.5117], ["Ga", 0.6719, 0.8333, 0.5048], ["Ga", 0.5032, 0.9975, 0.5139], ["Ga", 0.667, 0.3296, 0.5118], ["Ga", 0.8456, 0.6621, 0.5139], ["Ga", 0.8335, 0.1668, 0.5124], ["N", 0.1733, 0.6708, 0.5016], ["N", 0.3368, 0.9971, 0.5012], ["N", 0.1681, 0.166, 0.5005], ["N", 0.3398, 0.5007, 0.5006], ["N", 0.5014, 0.8296, 0.5005], ["N", 0.5025, 0.3315, 0.4999], ["N", 0.6786, 0.6678, 0.5007], ["N", 0.8386, 0.0024, 0.5004], ["N", 0.6671, 0.163, 0.5003], ["N", 0.8333, 0.4952, 0.4986], ["N", 0.006, 0.8337, 0.5021], ["N", 0.0029, 0.3328, 0.4998], ["Ga", 0.1706, 0.6711, 0.4647], ["Ga", 0.3335, 0.9996, 0.4656], ["Ga", 0.1672, 0.1663, 0.4651], ["Ga", 0.3341, 0.5002, 0.4651], ["Ga", 0.4981, 0.8334, 0.4644], ["Ga", 0.4995, 0.3322, 0.4646], ["Ga", 0.6681, 0.6645, 0.4641], ["Ga", 0.8367, 0.0025, 0.4641], ["Ga", 0.6661, 0.1659, 0.4649], ["Ga", 0.8309, 0.4992, 0.4634], ["Ga", 0.0015, 0.8337, 0.466], ["Ga", 0.0005, 0.3312, 0.4638], ["N", 0.0, 0.5, 0.453], ["N", 0.1667, 0.8333, 0.453], ["N", 0.0, 0.0, 0.453], ["N", 0.1667, 0.3333, 0.453], ["N", 0.3333, 0.6667, 0.453], ["N", 0.3333, 0.1667, 0.453], ["N", 0.5, 0.5, 0.453], ["N", 0.6667, 0.8333, 0.453], ["N", 0.5, 0.0, 0.453], ["N", 0.6667, 0.3333, 0.453], ["N", 0.8333, 0.6667, 0.453], ["N", 0.8333, 0.1667, 0.453], ["Ga", 0.0, 0.5, 0.4173], ["Ga", 0.1667, 0.8333, 0.4173], ["Ga", 0.0, 0.0, 0.4173], ["Ga", 0.1667, 0.3333, 0.4173], ["Ga", 0.3333, 0.6667, 0.4173], ["Ga", 0.3333, 0.1667, 0.4173], ["Ga", 0.5, 0.5, 0.4173], ["Ga", 0.6667, 0.8333, 0.4173], ["Ga", 0.5, 0.0, 0.4173], ["Ga", 0.6667, 0.3333, 0.4173], ["Ga", 0.8333, 0.6667, 0.4173], ["Ga", 0.8333, 0.1667, 0.4173], ["N", 0.1667, 0.6667, 0.4056], ["N", 0.3333, 1.0, 0.4056], ["N", 0.1667, 0.1667, 0.4056], ["N", 0.3333, 0.5, 0.4056], ["N", 0.5, 0.8333, 0.4056], ["N", 0.5, 0.3333, 0.4056], ["N", 0.6667, 0.6667, 0.4056], ["N", 0.8333, 1.0, 0.4056], ["N", 0.6667, 0.1667, 0.4056], ["N", 0.8333, 0.5, 0.4056], ["N", 0.0, 0.8333, 0.4056], ["N", 1.0, 0.3333, 0.4056], ["Ga", 0.1667, 0.6667, 0.3699], ["Ga", 0.3333, 1.0, 0.3699], ["Ga", 0.1667, 0.1667, 0.3699], ["Ga", 0.3333, 0.5, 0.3699], ["Ga", 0.5, 0.8333, 0.3699], ["Ga", 0.5, 0.3333, 0.3699], ["Ga", 0.6667, 0.6667, 0.3699], ["Ga", 0.8333, 1.0, 0.3699], ["Ga", 0.6667, 0.1667, 0.3699], ["Ga", 0.8333, 0.5, 0.3699], ["Ga", 0.0, 0.8333, 0.3699], ["Ga", 1.0, 0.3333, 0.3699], ["N", 0.0, 0.5, 0.3582], ["N", 0.1667, 0.8333, 0.3582], ["N", 0.0, 0.0, 0.3582], ["N", 0.1667, 0.3333, 0.3582], ["N", 0.3333, 0.6667, 0.3582], ["N", 0.3333, 0.1667, 0.3582], ["N", 0.5, 0.5, 0.3582], ["N", 0.6667, 0.8333, 0.3582], ["N", 0.5, 0.0, 0.3582], ["N", 0.6667, 0.3333, 0.3582], ["N", 0.8333, 0.6667, 0.3582], ["N", 0.8333, 0.1667, 0.3582], ["Ga", 0.0, 0.5, 0.3225], ["Ga", 0.1667, 0.8333, 0.3225], ["Ga", 0.0, 0.0, 0.3225], ["Ga", 0.1667, 0.3333, 0.3225], ["Ga", 0.3333, 0.6667, 0.3225], ["Ga", 0.3333, 0.1667, 0.3225], ["Ga", 0.5, 0.5, 0.3225], ["Ga", 0.6667, 0.8333, 0.3225], ["Ga", 0.5, 0.0, 0.3225], ["Ga", 0.6667, 0.3333, 0.3225], ["Ga", 0.8333, 0.6667, 0.3225], ["Ga", 0.8333, 0.1667, 0.3225], ["N", 0.1667, 0.6667, 0.3108], ["N", 0.3333, 1.0, 0.3108], ["N", 0.1667, 0.1667, 0.3108], ["N", 0.3333, 0.5, 0.3108], ["N", 0.5, 0.8333, 0.3108], ["N", 0.5, 0.3333, 0.3108], ["N", 0.6667, 0.6667, 0.3108], ["N", 0.8333, 1.0, 0.3108], ["N", 0.6667, 0.1667, 0.3108], ["N", 0.8333, 0.5, 0.3108], ["N", 0.0, 0.8333, 0.3108], ["N", 1.0, 0.3333, 0.3108], ["H", 0.3333, 1.0, 0.2922], ["H", 0.1667, 0.1667, 0.2922], ["H", 0.3333, 0.5, 0.2922], ["H", 0.5, 0.8333, 0.2922], ["H", 0.6667, 0.6667, 0.2922], ["H", 0.6667, 0.1667, 0.2922], ["H", 0.8333, 0.5, 0.2922], ["H", 0.0, 0.8333, 0.2922], ["H", 1.0, 0.3333, 0.2922], ["Ga", 0.0011, 0.4999, 0.9975], ["Ga", 0.1689, 0.8336, 0.9989], ["Ga", 0.9978, 0.9953, 0.9968], ["Ga", 0.1623, 0.3267, 0.9981], ["Ga", 0.3308, 0.663, 0.0013], ["Ga", 0.3392, 0.1681, 0.9978], ["Ga", 0.5, 0.4972, 0.0009], ["Ga", 0.6636, 0.8304, 0.0066], ["Ga", 0.5014, 0.0001, 0.9986], ["Ga", 0.669, 0.332, 0.9989], ["Ga", 0.8343, 0.666, 0.9983], ["Ga", 0.8324, 0.167, 0.0062], ["N", 0.1653, 0.6652, 0.0117], ["N", 0.3361, 0.0005, 0.0112], ["N", 0.1661, 0.1621, 0.0099], ["N", 0.33, 0.4939, 0.0119], ["N", 0.4987, 0.8337, 0.0123], ["N", 0.5025, 0.3322, 0.0118], ["N", 0.6679, 0.6659, 0.0121], ["N", 0.8331, 0.9987, 0.0116], ["N", 0.6652, 0.1642, 0.0123], ["N", 0.8344, 0.4994, 0.0109], ["N", 0.9996, 0.8322, 0.0109], ["N", 0.0002, 0.3327, 0.0115], ["Ga", 0.1656, 0.6668, 0.047], ["Ga", 0.333, 0.0002, 0.0466], ["Ga", 0.1674, 0.1661, 0.046], ["Ga", 0.3327, 0.4987, 0.0472], ["Ga", 0.4978, 0.8338, 0.0482], ["Ga", 0.4998, 0.3321, 0.0471], ["Ga", 0.6673, 0.6642, 0.0481], ["Ga", 0.8358, 0.0002, 0.0485], ["Ga", 0.6644, 0.1666, 0.048], ["Ga", 0.8339, 0.4999, 0.0465], ["Ga", 0.0003, 0.8331, 0.0464], ["Ga", 0.0029, 0.3363, 0.0476], ["N", 0.0, 0.5, 0.0591], ["N", 0.1667, 0.8333, 0.0591], ["N", 0.0, 0.0, 0.0591], ["N", 0.1667, 0.3333, 0.0591], ["N", 0.3333, 0.6667, 0.0591], ["N", 0.3333, 0.1667, 0.0591], ["N", 0.5, 0.5, 0.0591], ["N", 0.6667, 0.8333, 0.0591], ["N", 0.5, 0.0, 0.0591], ["N", 0.6667, 0.3333, 0.0591], ["N", 0.8333, 0.6667, 0.0591], ["N", 0.8333, 0.1667, 0.0591], ["Ga", 0.0, 0.5, 0.0948], ["Ga", 0.1667, 0.8333, 0.0948], ["Ga", 0.0, 0.0, 0.0948], ["Ga", 0.1667, 0.3333, 0.0948], ["Ga", 0.3333, 0.6667, 0.0948], ["Ga", 0.3333, 0.1667, 0.0948], ["Ga", 0.5, 0.5, 0.0948], ["Ga", 0.6667, 0.8333, 0.0948], ["Ga", 0.5, 0.0, 0.0948], ["Ga", 0.6667, 0.3333, 0.0948], ["Ga", 0.8333, 0.6667, 0.0948], ["Ga", 0.8333, 0.1667, 0.0948], ["N", 0.1667, 0.6667, 0.1065], ["N", 0.3333, 1.0, 0.1065], ["N", 0.1667, 0.1667, 0.1065], ["N", 0.3333, 0.5, 0.1065], ["N", 0.5, 0.8333, 0.1065], ["N", 0.5, 0.3333, 0.1065], ["N", 0.6667, 0.6667, 0.1065], ["N", 0.8333, 1.0, 0.1065], ["N", 0.6667, 0.1667, 0.1065], ["N", 0.8333, 0.5, 0.1065], ["N", 0.0, 0.8333, 0.1065], ["N", 1.0, 0.3333, 0.1065], ["Ga", 0.1667, 0.6667, 0.1422], ["Ga", 0.3333, 1.0, 0.1422], ["Ga", 0.1667, 0.1667, 0.1422], ["Ga", 0.3333, 0.5, 0.1422], ["Ga", 0.5, 0.8333, 0.1422], ["Ga", 0.5, 0.3333, 0.1422], ["Ga", 0.6667, 0.6667, 0.1422], ["Ga", 0.8333, 1.0, 0.1422], ["Ga", 0.6667, 0.1667, 0.1422], ["Ga", 0.8333, 0.5, 0.1422], ["Ga", 0.0, 0.8333, 0.1422], ["Ga", 1.0, 0.3333, 0.1422], ["N", 0.0, 0.5, 0.1539], ["N", 0.1667, 0.8333, 0.1539], ["N", 0.0, 0.0, 0.1539], ["N", 0.1667, 0.3333, 0.1539], ["N", 0.3333, 0.6667, 0.1539], ["N", 0.3333, 0.1667, 0.1539], ["N", 0.5, 0.5, 0.1539], ["N", 0.6667, 0.8333, 0.1539], ["N", 0.5, 0.0, 0.1539], ["N", 0.6667, 0.3333, 0.1539], ["N", 0.8333, 0.6667, 0.1539], ["N", 0.8333, 0.1667, 0.1539], ["Ga", 0.0, 0.5, 0.1896], ["Ga", 0.1667, 0.8333, 0.1896], ["Ga", 0.0, 0.0, 0.1896], ["Ga", 0.1667, 0.3333, 0.1896], ["Ga", 0.3333, 0.6667, 0.1896], ["Ga", 0.3333, 0.1667, 0.1896], ["Ga", 0.5, 0.5, 0.1896], ["Ga", 0.6667, 0.8333, 0.1896], ["Ga", 0.5, 0.0, 0.1896], ["Ga", 0.6667, 0.3333, 0.1896], ["Ga", 0.8333, 0.6667, 0.1896], ["Ga", 0.8333, 0.1667, 0.1896], ["N", 0.1667, 0.6667, 0.2013], ["N", 0.3333, 1.0, 0.2013], ["N", 0.1667, 0.1667, 0.2013], ["N", 0.3333, 0.5, 0.2013], ["N", 0.5, 0.8333, 0.2013], ["N", 0.5, 0.3333, 0.2013], ["N", 0.6667, 0.6667, 0.2013], ["N", 0.8333, 1.0, 0.2013], ["N", 0.6667, 0.1667, 0.2013], ["N", 0.8333, 0.5, 0.2013], ["N", 0.0, 0.8333, 0.2013], ["N", 1.0, 0.3333, 0.2013], ["H", 0.3333, 1.0, 0.2199], ["H", 0.1667, 0.1667, 0.2199], ["H", 0.3333, 0.5, 0.2199], ["H", 0.5, 0.8333, 0.2199], ["H", 0.6667, 0.6667, 0.2199], ["H", 0.6667, 0.1667, 0.2199], ["H", 0.8333, 0.5, 0.2199], ["H", 0.0, 0.8333, 0.2199], ["H", 1.0, 0.3333, 0.2199], ["O", 0.6086, 0.3249, 0.8093], ["O", 0.0048, 0.567, 0.9095], ["O", 0.2136, 0.8904, 0.742], ["O", 0.455, 0.5086, 0.8583], ["O", 0.5146, 0.9861, 0.5468], ["O", 0.1576, 0.6465, 0.5936], ["O", 0.8888, 0.8192, 0.7428], ["Ca", 0.3595, 0.3501, 0.5667], ["Ca", 0.6249, 0.942, 0.8176], ["O", 0.2524, 0.6841, 0.6974], ["Ca", 0.3499, 0.8262, 0.9457], ["O", 0.663, 0.3055, 0.9663], ["Ca", 0.0039, 0.6956, 0.7503], ["O", 0.6523, 0.8249, 0.7848], ["O", 0.9325, 0.0479, 0.7015], ["O", 0.5441, 0.5156, 0.5443], ["Ca", 0.1644, 0.016, 0.945], ["Sc", 0.0091, 0.1824, 0.5658], ["Sc", 0.2844, 0.0094, 0.772], ["Ca", 0.138, 0.9548, 0.6467], ["Ca", 0.0699, 0.9473, 0.708], ["Ca", 0.4641, 0.7097, 0.7069], ["Ca", 0.8472, 0.3689, 0.727], ["Ca", 0.3277, 0.2311, 0.6826], ["O", 0.3989, 0.5209, 0.5942], ["Sc", 0.0367, 0.1938, 0.7305], ["Sc", 0.5096, 0.1545, 0.9455], ["Ca", 0.9954, 0.1837, 0.6211], ["O", 0.7948, 0.1722, 0.8122], ["O", 0.4228, 0.4922, 0.8018], ["O", 0.6786, 0.3338, 0.5451], ["Sc", 0.5336, 0.6204, 0.7739], ["O", 0.582, 0.1144, 0.6028], ["O", 0.1855, 0.846, 0.5501], ["Ca", 0.4782, 0.5404, 0.897], ["Ca", 0.6509, 0.3335, 0.6173], ["Ca", 0.6453, 0.4693, 0.9458], ["Ca", 0.3892, 0.3609, 0.7351], ["Ca", 0.8552, 0.6579, 0.6367], ["O", 0.7878, 0.8225, 0.6304], ["O", 0.6715, 0.735, 0.6986], ["O", 0.2734, 0.9455, 0.8622], ["Ca", 0.5101, 0.1676, 0.5664], ["Ca", 0.1667, 0.0214, 0.5707], ["O", 0.509, 0.7552, 0.6534], ["Ca", 0.355, 0.9168, 0.7096], ["Ca", 0.7188, 0.6009, 0.7229], ["O", 0.301, 0.5167, 0.9201], ["Ca", 0.5653, 0.6631, 0.6204], ["O", 0.5039, 0.5046, 0.9676], ["O", 0.4101, 0.7847, 0.8326], ["O", 0.8312, 0.1056, 0.6505], ["O", 0.1687, 0.2087, 0.5897], ["Ca", 0.063, 0.4273, 0.9319], ["Ca", 0.2787, 0.5992, 0.6587], ["Ca", 0.8868, 0.3928, 0.5598], ["O", 0.9993, 0.5744, 0.6461], ["O", 0.5547, 0.8373, 0.5943], ["O", 0.421, 0.5858, 0.7436], ["O", 0.3948, 0.218, 0.7655], ["Ca", 0.1819, 0.5187, 0.7382], ["O", 0.0194, 0.8519, 0.9193], ["O", 0.6296, 0.5155, 0.7621], ["Sc", 0.5978, 0.3282, 0.7739], ["Ca", 0.2126, 0.4966, 0.5772], ["O", 0.5188, 0.0016, 0.9654], ["Ca", 0.3018, 0.3547, 0.6271], ["O", 0.5319, 0.4003, 0.7046], ["O", 0.3353, 0.4379, 0.6682], ["Sc", 0.3368, 0.4976, 0.9544], ["Ca", 0.6179, 0.9677, 0.6313], ["O", 0.5564, 0.0736, 0.8462], ["Ca", 0.9962, 0.6685, 0.9454], ["O", 0.6996, 0.2456, 0.7585], ["O", 0.1337, 0.4171, 0.6321], ["Ca", 0.7755, 0.4755, 0.8949], ["Ca", 0.5618, 0.5456, 0.6734], ["Ca", 0.8066, 0.8987, 0.6688], ["O", 0.0436, 0.8739, 0.6037], ["O", 0.5893, 0.2844, 0.915], ["O", 0.7331, 0.6899, 0.5825], ["O", 0.1579, 0.3386, 0.9648], ["O", 0.1788, 0.8401, 0.9655], ["O", 0.625, 0.496, 0.6384], ["Ca", 0.59, 0.4719, 0.8343], ["Ca", 0.8262, 0.8135, 0.9364], ["O", 0.3529, 0.6672, 0.9685], ["Ca", 0.6085, 0.0108, 0.762], ["O", 0.8719, 0.6129, 0.5446], ["O", 0.3465, 0.6623, 0.5474], ["O", 0.7107, 0.3926, 0.857], ["O", 0.8619, 0.0885, 0.7543], ["Ca", 0.3532, 0.8221, 0.5734], ["O", 0.9983, 0.4941, 0.7589], ["O", 0.6859, 0.6086, 0.9127], ["Sc", 0.368, 0.9367, 0.8327], ["O", 0.0262, 0.3429, 0.7124], ["O", 0.4161, 0.9778, 0.7939], ["O", 0.9873, 0.3339, 0.5881], ["O", 0.3368, 0.1653, 0.5455], ["O", 0.8477, 0.1826, 0.5453], ["O", 0.1644, 0.3448, 0.5452], ["Ca", 0.4677, 0.1121, 0.8847], ["O", 0.5367, 0.3518, 0.5866], ["O", 0.9683, 0.9813, 0.9643], ["O", 0.8682, 0.0439, 0.5903], ["O", 0.1449, 0.3182, 0.7604], ["O", 0.3596, 0.987, 0.9189], ["O", 0.8161, 0.6595, 0.9651], ["O", 0.9618, 0.8063, 0.6703], ["O", 0.264, 0.9972, 0.6819], ["Ca", 0.2499, 0.2633, 0.7882], ["Sc", 0.6897, 0.5056, 0.5675], ["Ca", 0.3499, 0.5692, 0.8329], ["Ca", 0.7574, 0.9127, 0.7255], ["Ca", 0.9011, 0.9353, 0.7761], ["Ca", 0.041, 0.6602, 0.684], ["O", 0.5485, 0.9179, 0.7254], ["O", 0.0092, 0.5006, 0.9647], ["Ca", 0.0296, 0.2396, 0.6745], ["Ca", 0.5434, 0.6893, 0.5661], ["Sc", 0.697, 0.2532, 0.8319], ["Sc", 0.0221, 0.4921, 0.6155], ["Ca", 0.9173, 0.2868, 0.7778], ["Sc", 0.8612, 0.8695, 0.5981], ["O", 0.3623, 0.1724, 0.9642], ["O", 0.1309, 0.0218, 0.7882], ["O", 0.8435, 0.4919, 0.5943], ["O", 0.9994, 0.0116, 0.5472], ["Ca", 0.6853, 0.0424, 0.5755], ["O", 0.9043, 0.5805, 0.7158], ["Ca", 0.0105, 0.7064, 0.577], ["O", 0.2022, 0.1862, 0.7169], ["O", 0.1521, 0.1587, 0.6492], ["Ca", 0.1487, 0.8154, 0.8943]]}, "structure_after_r2scan": {"lattice_angstrom": [[9.567, 5.524, 0.0], [-9.567, 5.524, 0.0], [0.0, 0.0, 54.787]], "sites_fractional": [["Ga", 0.0009, 0.5029, 0.5045], ["Ga", 0.1683, 0.8405, 0.5173], ["Ga", 0.0003, 0.0033, 0.5141], ["Ga", 0.1667, 0.3354, 0.5126], ["Ga", 0.3334, 0.6643, 0.5148], ["Ga", 0.3291, 0.1663, 0.5132], ["Ga", 0.502, 0.4998, 0.5121], ["Ga", 0.6688, 0.8333, 0.5054], ["Ga", 0.499, 0.999, 0.514], ["Ga", 0.6625, 0.3302, 0.512], ["Ga", 0.8419, 0.6622, 0.5139], ["Ga", 0.8291, 0.1684, 0.5126], ["N", 0.1697, 0.6727, 0.5019], ["N", 0.3323, 0.9991, 0.5016], ["N", 0.1642, 0.1681, 0.5004], ["N", 0.3352, 0.502, 0.5007], ["N", 0.4988, 0.831, 0.5008], ["N", 0.4976, 0.3322, 0.5002], ["N", 0.6746, 0.6674, 0.5008], ["N", 0.8341, 0.0035, 0.5004], ["N", 0.6628, 0.164, 0.5002], ["N", 0.8299, 0.4953, 0.4987], ["N", 0.0016, 0.8352, 0.5022], ["N", 0.9989, 0.3333, 0.4997], ["Ga", 0.1702, 0.6714, 0.4651], ["Ga", 0.3328, 0.0, 0.466], ["Ga", 0.167, 0.1668, 0.4653], ["Ga", 0.3334, 0.5002, 0.4654], ["Ga", 0.4978, 0.8336, 0.4647], ["Ga", 0.4988, 0.3321, 0.465], ["Ga", 0.6679, 0.6646, 0.4645], ["Ga", 0.8361, 0.0026, 0.4644], ["Ga", 0.6656, 0.166, 0.4651], ["Ga", 0.8305, 0.4991, 0.4636], ["Ga", 0.0012, 0.8341, 0.4663], ["Ga", 0.0002, 0.3313, 0.4641], ["N", 0.0, 0.5, 0.453], ["N", 0.1667, 0.8333, 0.453], ["N", 0.0, 0.0, 0.453], ["N", 0.1667, 0.3333, 0.453], ["N", 0.3333, 0.6667, 0.453], ["N", 0.3333, 0.1667, 0.453], ["N", 0.5, 0.5, 0.453], ["N", 0.6667, 0.8333, 0.453], ["N", 0.5, 0.0, 0.453], ["N", 0.6667, 0.3333, 0.453], ["N", 0.8333, 0.6667, 0.453], ["N", 0.8333, 0.1667, 0.453], ["Ga", 0.0, 0.5, 0.4173], ["Ga", 0.1667, 0.8333, 0.4173], ["Ga", 0.0, 0.0, 0.4173], ["Ga", 0.1667, 0.3333, 0.4173], ["Ga", 0.3333, 0.6667, 0.4173], ["Ga", 0.3333, 0.1667, 0.4173], ["Ga", 0.5, 0.5, 0.4173], ["Ga", 0.6667, 0.8333, 0.4173], ["Ga", 0.5, 0.0, 0.4173], ["Ga", 0.6667, 0.3333, 0.4173], ["Ga", 0.8333, 0.6667, 0.4173], ["Ga", 0.8333, 0.1667, 0.4173], ["N", 0.1667, 0.6667, 0.4056], ["N", 0.3333, 1.0, 0.4056], ["N", 0.1667, 0.1667, 0.4056], ["N", 0.3333, 0.5, 0.4056], ["N", 0.5, 0.8333, 0.4056], ["N", 0.5, 0.3333, 0.4056], ["N", 0.6667, 0.6667, 0.4056], ["N", 0.8333, 1.0, 0.4056], ["N", 0.6667, 0.1667, 0.4056], ["N", 0.8333, 0.5, 0.4056], ["N", 0.0, 0.8333, 0.4056], ["N", 1.0, 0.3333, 0.4056], ["Ga", 0.1667, 0.6667, 0.3699], ["Ga", 0.3333, 1.0, 0.3699], ["Ga", 0.1667, 0.1667, 0.3699], ["Ga", 0.3333, 0.5, 0.3699], ["Ga", 0.5, 0.8333, 0.3699], ["Ga", 0.5, 0.3333, 0.3699], ["Ga", 0.6667, 0.6667, 0.3699], ["Ga", 0.8333, 1.0, 0.3699], ["Ga", 0.6667, 0.1667, 0.3699], ["Ga", 0.8333, 0.5, 0.3699], ["Ga", 0.0, 0.8333, 0.3699], ["Ga", 1.0, 0.3333, 0.3699], ["N", 0.0, 0.5, 0.3582], ["N", 0.1667, 0.8333, 0.3582], ["N", 0.0, 0.0, 0.3582], ["N", 0.1667, 0.3333, 0.3582], ["N", 0.3333, 0.6667, 0.3582], ["N", 0.3333, 0.1667, 0.3582], ["N", 0.5, 0.5, 0.3582], ["N", 0.6667, 0.8333, 0.3582], ["N", 0.5, 0.0, 0.3582], ["N", 0.6667, 0.3333, 0.3582], ["N", 0.8333, 0.6667, 0.3582], ["N", 0.8333, 0.1667, 0.3582], ["Ga", 0.0, 0.5, 0.3225], ["Ga", 0.1667, 0.8333, 0.3225], ["Ga", 0.0, 0.0, 0.3225], ["Ga", 0.1667, 0.3333, 0.3225], ["Ga", 0.3333, 0.6667, 0.3225], ["Ga", 0.3333, 0.1667, 0.3225], ["Ga", 0.5, 0.5, 0.3225], ["Ga", 0.6667, 0.8333, 0.3225], ["Ga", 0.5, 0.0, 0.3225], ["Ga", 0.6667, 0.3333, 0.3225], ["Ga", 0.8333, 0.6667, 0.3225], ["Ga", 0.8333, 0.1667, 0.3225], ["N", 0.1667, 0.6667, 0.3108], ["N", 0.3333, 1.0, 0.3108], ["N", 0.1667, 0.1667, 0.3108], ["N", 0.3333, 0.5, 0.3108], ["N", 0.5, 0.8333, 0.3108], ["N", 0.5, 0.3333, 0.3108], ["N", 0.6667, 0.6667, 0.3108], ["N", 0.8333, 1.0, 0.3108], ["N", 0.6667, 0.1667, 0.3108], ["N", 0.8333, 0.5, 0.3108], ["N", 0.0, 0.8333, 0.3108], ["N", 1.0, 0.3333, 0.3108], ["H", 0.3333, 1.0, 0.2922], ["H", 0.1667, 0.1667, 0.2922], ["H", 0.3333, 0.5, 0.2922], ["H", 0.5, 0.8333, 0.2922], ["H", 0.6667, 0.6667, 0.2922], ["H", 0.6667, 0.1667, 0.2922], ["H", 0.8333, 0.5, 0.2922], ["H", 0.0, 0.8333, 0.2922], ["H", 1.0, 0.3333, 0.2922], ["Ga", 0.0012, 0.5018, 0.9973], ["Ga", 0.1684, 0.835, 0.9991], ["Ga", 0.9978, 0.9969, 0.9971], ["Ga", 0.1623, 0.3285, 0.998], ["Ga", 0.3314, 0.6655, 0.0013], ["Ga", 0.3391, 0.1694, 0.998], ["Ga", 0.4991, 0.4978, 0.0008], ["Ga", 0.6639, 0.8315, 0.0065], ["Ga", 0.5015, 0.0017, 0.9983], ["Ga", 0.6687, 0.3335, 0.9989], ["Ga", 0.8334, 0.6671, 0.9985], ["Ga", 0.8326, 0.1683, 0.0058], ["N", 0.1654, 0.6668, 0.0117], ["N", 0.3365, 0.0018, 0.0112], ["N", 0.1664, 0.164, 0.01], ["N", 0.3298, 0.496, 0.0118], ["N", 0.4995, 0.8357, 0.0123], ["N", 0.5024, 0.3335, 0.0118], ["N", 0.6671, 0.6664, 0.0122], ["N", 0.8332, 0.0002, 0.0118], ["N", 0.6654, 0.1657, 0.0121], ["N", 0.8345, 0.5006, 0.0109], ["N", 0.9993, 0.8334, 0.011], ["N", 0.0002, 0.3343, 0.0113], ["Ga", 0.1655, 0.6669, 0.0469], ["Ga", 0.3331, 0.0004, 0.0466], ["Ga", 0.1675, 0.1665, 0.046], ["Ga", 0.3325, 0.4988, 0.0471], ["Ga", 0.4978, 0.8341, 0.048], ["Ga", 0.4998, 0.3323, 0.047], ["Ga", 0.6672, 0.6643, 0.048], ["Ga", 0.8357, 0.0005, 0.0484], ["Ga", 0.6643, 0.1667, 0.0478], ["Ga", 0.8339, 0.5001, 0.0464], ["Ga", 0.0002, 0.8332, 0.0465], ["Ga", 0.0028, 0.3365, 0.0474], ["N", 0.0, 0.5, 0.0591], ["N", 0.1667, 0.8333, 0.0591], ["N", 0.0, 0.0, 0.0591], ["N", 0.1667, 0.3333, 0.0591], ["N", 0.3333, 0.6667, 0.0591], ["N", 0.3333, 0.1667, 0.0591], ["N", 0.5, 0.5, 0.0591], ["N", 0.6667, 0.8333, 0.0591], ["N", 0.5, 0.0, 0.0591], ["N", 0.6667, 0.3333, 0.0591], ["N", 0.8333, 0.6667, 0.0591], ["N", 0.8333, 0.1667, 0.0591], ["Ga", 0.0, 0.5, 0.0948], ["Ga", 0.1667, 0.8333, 0.0948], ["Ga", 0.0, 0.0, 0.0948], ["Ga", 0.1667, 0.3333, 0.0948], ["Ga", 0.3333, 0.6667, 0.0948], ["Ga", 0.3333, 0.1667, 0.0948], ["Ga", 0.5, 0.5, 0.0948], ["Ga", 0.6667, 0.8333, 0.0948], ["Ga", 0.5, 0.0, 0.0948], ["Ga", 0.6667, 0.3333, 0.0948], ["Ga", 0.8333, 0.6667, 0.0948], ["Ga", 0.8333, 0.1667, 0.0948], ["N", 0.1667, 0.6667, 0.1065], ["N", 0.3333, 1.0, 0.1065], ["N", 0.1667, 0.1667, 0.1065], ["N", 0.3333, 0.5, 0.1065], ["N", 0.5, 0.8333, 0.1065], ["N", 0.5, 0.3333, 0.1065], ["N", 0.6667, 0.6667, 0.1065], ["N", 0.8333, 1.0, 0.1065], ["N", 0.6667, 0.1667, 0.1065], ["N", 0.8333, 0.5, 0.1065], ["N", 0.0, 0.8333, 0.1065], ["N", 1.0, 0.3333, 0.1065], ["Ga", 0.1667, 0.6667, 0.1422], ["Ga", 0.3333, 1.0, 0.1422], ["Ga", 0.1667, 0.1667, 0.1422], ["Ga", 0.3333, 0.5, 0.1422], ["Ga", 0.5, 0.8333, 0.1422], ["Ga", 0.5, 0.3333, 0.1422], ["Ga", 0.6667, 0.6667, 0.1422], ["Ga", 0.8333, 1.0, 0.1422], ["Ga", 0.6667, 0.1667, 0.1422], ["Ga", 0.8333, 0.5, 0.1422], ["Ga", 0.0, 0.8333, 0.1422], ["Ga", 1.0, 0.3333, 0.1422], ["N", 0.0, 0.5, 0.1539], ["N", 0.1667, 0.8333, 0.1539], ["N", 0.0, 0.0, 0.1539], ["N", 0.1667, 0.3333, 0.1539], ["N", 0.3333, 0.6667, 0.1539], ["N", 0.3333, 0.1667, 0.1539], ["N", 0.5, 0.5, 0.1539], ["N", 0.6667, 0.8333, 0.1539], ["N", 0.5, 0.0, 0.1539], ["N", 0.6667, 0.3333, 0.1539], ["N", 0.8333, 0.6667, 0.1539], ["N", 0.8333, 0.1667, 0.1539], ["Ga", 0.0, 0.5, 0.1896], ["Ga", 0.1667, 0.8333, 0.1896], ["Ga", 0.0, 0.0, 0.1896], ["Ga", 0.1667, 0.3333, 0.1896], ["Ga", 0.3333, 0.6667, 0.1896], ["Ga", 0.3333, 0.1667, 0.1896], ["Ga", 0.5, 0.5, 0.1896], ["Ga", 0.6667, 0.8333, 0.1896], ["Ga", 0.5, 0.0, 0.1896], ["Ga", 0.6667, 0.3333, 0.1896], ["Ga", 0.8333, 0.6667, 0.1896], ["Ga", 0.8333, 0.1667, 0.1896], ["N", 0.1667, 0.6667, 0.2013], ["N", 0.3333, 1.0, 0.2013], ["N", 0.1667, 0.1667, 0.2013], ["N", 0.3333, 0.5, 0.2013], ["N", 0.5, 0.8333, 0.2013], ["N", 0.5, 0.3333, 0.2013], ["N", 0.6667, 0.6667, 0.2013], ["N", 0.8333, 1.0, 0.2013], ["N", 0.6667, 0.1667, 0.2013], ["N", 0.8333, 0.5, 0.2013], ["N", 0.0, 0.8333, 0.2013], ["N", 1.0, 0.3333, 0.2013], ["H", 0.3333, 1.0, 0.2199], ["H", 0.1667, 0.1667, 0.2199], ["H", 0.3333, 0.5, 0.2199], ["H", 0.5, 0.8333, 0.2199], ["H", 0.6667, 0.6667, 0.2199], ["H", 0.6667, 0.1667, 0.2199], ["H", 0.8333, 0.5, 0.2199], ["H", 0.0, 0.8333, 0.2199], ["H", 1.0, 0.3333, 0.2199], ["O", 0.5817, 0.3509, 0.8099], ["O", 0.0006, 0.5742, 0.9093], ["O", 0.1721, 0.9197, 0.7428], ["O", 0.4622, 0.5628, 0.858], ["O", 0.5023, 0.9913, 0.547], ["O", 0.1375, 0.6528, 0.5927], ["O", 0.8501, 0.8467, 0.7432], ["Ca", 0.3428, 0.354, 0.568], ["Ca", 0.6245, 0.9766, 0.8208], ["O", 0.2123, 0.699, 0.7005], ["Ca", 0.3452, 0.8298, 0.9456], ["O", 0.6608, 0.3097, 0.9662], ["Ca", 0.9648, 0.7213, 0.7506], ["O", 0.6259, 0.857, 0.7869], ["O", 0.8975, 0.0718, 0.7015], ["O", 0.5275, 0.5179, 0.5448], ["Ca", 0.163, 0.0197, 0.9451], ["Sc", 0.9947, 0.188, 0.5661], ["Sc", 0.2403, 0.0398, 0.773], ["Ca", 0.1173, 0.9727, 0.6485], ["Ca", 0.0407, 0.9775, 0.7093], ["Ca", 0.4362, 0.7394, 0.7033], ["Ca", 0.808, 0.3959, 0.7271], ["Ca", 0.2976, 0.2572, 0.6834], ["O", 0.3758, 0.5267, 0.5961], ["Sc", 0.9989, 0.2235, 0.7296], ["Sc", 0.507, 0.1584, 0.9453], ["Ca", 0.9676, 0.1899, 0.621], ["O", 0.7805, 0.2084, 0.8132], ["O", 0.3896, 0.5227, 0.8024], ["O", 0.6648, 0.3355, 0.5452], ["Sc", 0.5035, 0.6527, 0.7749], ["O", 0.5541, 0.1155, 0.6022], ["O", 0.1701, 0.8518, 0.5508], ["Ca", 0.4784, 0.5631, 0.8964], ["Ca", 0.629, 0.3369, 0.6177], ["Ca", 0.6421, 0.4735, 0.9456], ["Ca", 0.3464, 0.3867, 0.7365], ["Ca", 0.8373, 0.6702, 0.6367], ["O", 0.7316, 0.806, 0.6327], ["O", 0.6419, 0.7577, 0.6975], ["O", 0.2574, 0.9641, 0.8634], ["Ca", 0.4915, 0.1715, 0.5661], ["Ca", 0.1422, 0.0235, 0.5725], ["O", 0.4449, 0.791, 0.6542], ["Ca", 0.3169, 0.9357, 0.7116], ["Ca", 0.6775, 0.6297, 0.7259], ["O", 0.2973, 0.5263, 0.9202], ["Ca", 0.5026, 0.6706, 0.6274], ["O", 0.4986, 0.504, 0.9677], ["O", 0.4067, 0.8251, 0.8328], ["O", 0.7983, 0.1129, 0.6491], ["O", 0.1519, 0.2136, 0.5906], ["Ca", 0.061, 0.4365, 0.9311], ["Ca", 0.2293, 0.6114, 0.6601], ["Ca", 0.8746, 0.4007, 0.5605], ["O", 0.0044, 0.6102, 0.6462], ["O", 0.5445, 0.8432, 0.5954], ["O", 0.3996, 0.6185, 0.7435], ["O", 0.3564, 0.2488, 0.767], ["Ca", 0.1519, 0.5509, 0.7372], ["O", 0.0138, 0.8569, 0.9199], ["O", 0.6048, 0.5492, 0.7656], ["Sc", 0.5612, 0.3542, 0.7745], ["Ca", 0.1952, 0.5051, 0.5765], ["O", 0.5177, 0.0041, 0.9651], ["Ca", 0.267, 0.3614, 0.6278], ["O", 0.4964, 0.4197, 0.7076], ["O", 0.3474, 0.4851, 0.6627], ["Sc", 0.3346, 0.5027, 0.9542], ["Ca", 0.5834, 0.9814, 0.6319], ["O", 0.5415, 0.108, 0.8469], ["Ca", 0.9927, 0.6737, 0.9454], ["O", 0.6648, 0.2726, 0.7593], ["O", 0.0918, 0.4158, 0.6354], ["Ca", 0.7696, 0.4896, 0.8941], ["Ca", 0.5622, 0.5537, 0.6752], ["Ca", 0.788, 0.9157, 0.6689], ["O", 0.0037, 0.8767, 0.6063], ["O", 0.5844, 0.2907, 0.915], ["O", 0.7349, 0.7008, 0.5794], ["O", 0.1577, 0.3426, 0.9647], ["O", 0.1756, 0.8425, 0.9658], ["O", 0.6221, 0.4913, 0.6417], ["Ca", 0.5813, 0.5128, 0.8326], ["Ca", 0.8218, 0.8189, 0.9371], ["O", 0.3538, 0.6737, 0.9685], ["Ca", 0.5748, 0.0371, 0.7624], ["O", 0.865, 0.6082, 0.5444], ["O", 0.3396, 0.6697, 0.5478], ["O", 0.7106, 0.4394, 0.8556], ["O", 0.8239, 0.117, 0.7535], ["Ca", 0.338, 0.828, 0.5737], ["O", 0.9667, 0.5238, 0.7583], ["O", 0.6807, 0.6187, 0.9136], ["Sc", 0.3531, 0.9677, 0.8324], ["O", 0.9854, 0.3702, 0.7111], ["O", 0.3663, 0.0067, 0.7952], ["O", 0.9753, 0.3411, 0.5883], ["O", 0.3164, 0.1679, 0.5462], ["O", 0.8355, 0.1895, 0.5454], ["O", 0.1536, 0.3505, 0.5453], ["Ca", 0.4513, 0.1207, 0.8852], ["O", 0.5233, 0.3592, 0.5863], ["O", 0.9665, 0.9855, 0.9648], ["O", 0.8523, 0.0477, 0.59], ["O", 0.1113, 0.3478, 0.7594], ["O", 0.3524, 0.9935, 0.9197], ["O", 0.8132, 0.6628, 0.9654], ["O", 0.9367, 0.8251, 0.6706], ["O", 0.2345, 0.0255, 0.6844], ["Ca", 0.2125, 0.2975, 0.789], ["Sc", 0.676, 0.5082, 0.5669], ["Ca", 0.337, 0.6084, 0.8342], ["Ca", 0.7209, 0.9386, 0.7248], ["Ca", 0.8661, 0.9677, 0.7756], ["Ca", 0.0053, 0.6773, 0.6855], ["O", 0.5128, 0.941, 0.7259], ["O", 0.0084, 0.5057, 0.9645], ["Ca", 0.9811, 0.2536, 0.6736], ["Ca", 0.5279, 0.6863, 0.569], ["Sc", 0.6788, 0.2874, 0.8317], ["Sc", 0.003, 0.506, 0.616], ["Ca", 0.8854, 0.3164, 0.7768], ["Sc", 0.8168, 0.8654, 0.6008], ["O", 0.3597, 0.1731, 0.9646], ["O", 0.0901, 0.058, 0.789], ["O", 0.8275, 0.4963, 0.5954], ["O", 0.9892, 0.0211, 0.5467], ["Ca", 0.669, 0.0483, 0.5761], ["O", 0.8592, 0.6055, 0.7164], ["Ca", 0.9847, 0.7165, 0.5781], ["O", 0.1667, 0.2195, 0.7163], ["O", 0.1193, 0.1733, 0.6513], ["Ca", 0.1393, 0.8223, 0.8938]]}, "definitions": "The barrier for holes is the channel's valence edge less the insulator's, and that for electrons is the insulator's conduction edge less the channel's. By our own rule, the glass's valence edge passes over one filled level for every 20 anions, which in oxides usually puts it 0.2 to 0.7 eV under the highest, and with nitrogen can put it further. Its conduction edge passes over up to as many empty levels that are spread over fewer than ten atoms.", "run_times": ["r²SCAN and HSE06 on the channel's crystal (4 atoms): 11 s on 16 vCPUs (Intel Xeon).", "melt, quench and vibrations of the glass with PET-MAD, 6 runs (105 atoms): 1,685 to 2,593 s each on 4 vCPUs (AMD EPYC).", "r²SCAN relaxation of the glass in the DFT code, 6 runs (105 atoms): 153 to 380 s each on 16 vCPUs (AMD EPYC, Intel Xeon).", "levels of the glass in the DFT code, once with HSE06 and twice with dielectric-dependent PBE0, 6 runs (105 atoms): 327 to 569 s each on 16 vCPUs (AMD EPYC, Intel Xeon).", "melt and quench of the insulator on the channel with PET-MAD, 10 runs (303 atoms): 678 to 3,423 s each on 16 vCPUs (AMD EPYC, Intel Xeon).", "r²SCAN relaxation of the stack in the DFT code, 10 runs (393 atoms): 610 to 967 s each on 16 vCPUs (AMD EPYC, Intel Xeon)."]}